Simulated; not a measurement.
{"what_changes": "both electrodes", "about": "These values are gathered from the members' own records, and the series may have further members that aren't given here. A pair of members is compared in the methods that have both. The methods disagree on it if two put it in opposite orders, each by more than any stated margin, and it's otherwise too close to tell if one is within that margin. Signs are counted likewise. A percentage is null where the mean size is within the margin. Agreement between methods doesn't show that they're right.", "quantities": [{"quantity": "the electron barrier at the top electrode, with the polarisation pointing towards it, with HSE06's band edges, in eV", "methods_and_checks": ["Each is a shorted, periodic stack at 0 K, relaxed in r²SCAN+rVV10 in VASP from one domain, with interfaces that the learned potential PET-MAD proposed. The other methods are single points on that structure. The electrodes are strained onto the film, by amounts and in cells that can differ between members. An alloy is one ordered arrangement. A stack with an electrode of pure Fe, Co or Ni has collinear spin, and any other has no spin, even if it's magnetic. A barrier is the distance from the Fermi level to the film's band edge, extrapolated to its outermost cations along the straight line of the electrostatic potential at its middle's atoms, whose slope is the field. In a polar (001) fluorite that line is fitted with a tail from each face, which falls to 31% a plane, so its field is the one that the middle would have without the faces' distortions. The values with HSE06's edges are r²SCAN+rVV10's, moved by HSE06's shift of the edge in the film's bulk, so for one bulk their changes are r²SCAN+rVV10's own. These ideal interfaces miss our marks against measured ones, which are rough, oxidised and full of defects. Our 52 barriers with HSE06's edges are a mean of 0.6 eV (28%) off, counting three that we couldn't calculate as wholly wrong, and their changes between electrodes 0.47 eV (94%), with 71% of signs right. In GaN the Fermi level always came out too near the valence band, by up to 1.2 eV. In our own tests, HSE06 in the whole stack differed from its edges alone by a mean of 0.15 eV, and by up to 0.7 (25%). An electrode twice as thick moved two stacks' barriers by up to 0.07 eV (3%), and Quantum ESPRESSO matched VASP's PBEsol barriers to a mean of 0.01 eV (under 1%). Faces of nearly the same energy can have very different barriers, and the search can miss a lower one. Between HfO₂, Hf₀.₅Zr₀.₅O₂ and ZrO₂ on one electrode, beyond the usual shift between those films, 30% of the barriers differed by over 0.25 eV (14% of their mean), and the worst by 2.5 eV, which can reverse the change on switching. So such a difference may come from the face that was found, and not from the film or electrode."], "members": [{"member": "Ir(111)", "note": "Its cell has 45 Å², with an electrode strained by up to 2%.", "HSE06's edges on r²SCAN+rVV10's line-up": 2.48}, {"member": "Rh(111)", "note": "Its cell has 45 Å², with an electrode strained by up to 3%. It has doubts on the k-mesh.", "HSE06's edges on r²SCAN+rVV10's line-up": 2.42}, {"member": "Ru(0001)", "note": "Its cell has 45 Å², with an electrode strained by up to 3%.", "HSE06's edges on r²SCAN+rVV10's line-up": 2.31}]}, {"quantity": "the electron barrier at the top electrode, with the polarisation pointing towards it, in eV", "methods_and_checks": ["Each is a shorted, periodic stack at 0 K, relaxed in r²SCAN+rVV10 in VASP from one domain, with interfaces that the learned potential PET-MAD proposed. The other methods are single points on that structure. The electrodes are strained onto the film, by amounts and in cells that can differ between members. An alloy is one ordered arrangement. A stack with an electrode of pure Fe, Co or Ni has collinear spin, and any other has no spin, even if it's magnetic. A barrier is the distance from the Fermi level to the film's band edge, extrapolated to its outermost cations along the straight line of the electrostatic potential at its middle's atoms, whose slope is the field. In a polar (001) fluorite that line is fitted with a tail from each face, which falls to 31% a plane, so its field is the one that the middle would have without the faces' distortions. These ideal interfaces miss our marks against measured ones, which are rough, oxidised and full of defects. Our 52 barriers with HSE06's edges are a mean of 0.6 eV (28%) off, counting three that we couldn't calculate as wholly wrong, and their changes between electrodes 0.47 eV (94%), with 71% of signs right. In GaN the Fermi level always came out too near the valence band, by up to 1.2 eV. In our own tests, HSE06 in the whole stack differed from its edges alone by a mean of 0.15 eV, and by up to 0.7 (25%). An electrode twice as thick moved two stacks' barriers by up to 0.07 eV (3%), and Quantum ESPRESSO matched VASP's PBEsol barriers to a mean of 0.01 eV (under 1%). Faces of nearly the same energy can have very different barriers, and the search can miss a lower one. Between HfO₂, Hf₀.₅Zr₀.₅O₂ and ZrO₂ on one electrode, beyond the usual shift between those films, 30% of the barriers differed by over 0.25 eV (14% of their mean), and the worst by 2.5 eV, which can reverse the change on switching. So such a difference may come from the face that was found, and not from the film or electrode."], "members": [{"member": "Ir(111)", "note": "Its cell has 45 Å², with an electrode strained by up to 2%.", "r²SCAN+rVV10": 2.06, "PBEsol": 1.76, "LDA": 1.7, "RPBE": 1.84, "TASK": 2.46}, {"member": "Rh(111)", "note": "Its cell has 45 Å², with an electrode strained by up to 3%. It has doubts on the k-mesh.", "r²SCAN+rVV10": 1.99, "PBEsol": 1.72, "LDA": 1.66, "RPBE": 1.79, "TASK": 2.38}, {"member": "Ru(0001)", "note": "Its cell has 45 Å², with an electrode strained by up to 3%.", "r²SCAN+rVV10": 1.89, "PBEsol": 1.61, "LDA": 1.55, "RPBE": 1.68, "TASK": 2.26}], "agreement": {"margin": 0.05, "all methods": {"on_each_member's_sign": {"agree": 3, "disagree": 0}, "on_each_pair's_order": {"agree": 2, "disagree": 0, "too_close_to_tell": 1}}, "PBEsol against r²SCAN+rVV10": {"on_each_member's_sign": {"agree": 3, "disagree": 0}, "on_each_pair's_order": {"agree": 2, "disagree": 0, "too_close_to_tell": 1}, "mean_difference": -0.283, "mean_absolute_difference_as_percent_of_the_mean_size": 14.3, "mean_absolute_difference_in_changes_between_members_as_percent_of_their_mean_size": 17.6}, "LDA against r²SCAN+rVV10": {"on_each_member's_sign": {"agree": 3, "disagree": 0}, "on_each_pair's_order": {"agree": 2, "disagree": 0, "too_close_to_tell": 1}, "mean_difference": -0.343, "mean_absolute_difference_as_percent_of_the_mean_size": 17.3, "mean_absolute_difference_in_changes_between_members_as_percent_of_their_mean_size": 17.6}, "RPBE against r²SCAN+rVV10": {"on_each_member's_sign": {"agree": 3, "disagree": 0}, "on_each_pair's_order": {"agree": 2, "disagree": 0, "too_close_to_tell": 1}, "mean_absolute_difference_as_percent_of_the_mean_size": 10.6, "mean_absolute_difference_in_changes_between_members_as_percent_of_their_mean_size": 11.8}, "TASK against r²SCAN+rVV10": {"on_each_member's_sign": {"agree": 3, "disagree": 0}, "on_each_pair's_order": {"agree": 3, "disagree": 0}, "mean_difference": 0.387, "mean_absolute_difference_as_percent_of_the_mean_size": 19.5, "mean_absolute_difference_in_changes_between_members_as_percent_of_their_mean_size": 17.6}}}, {"quantity": "the electron barrier at the top electrode, with the polarisation pointing away from it, with HSE06's band edges, in eV", "methods_and_checks": ["Each is a shorted, periodic stack at 0 K, relaxed in r²SCAN+rVV10 in VASP from one domain, with interfaces that the learned potential PET-MAD proposed. The other methods are single points on that structure. The electrodes are strained onto the film, by amounts and in cells that can differ between members. An alloy is one ordered arrangement. A stack with an electrode of pure Fe, Co or Ni has collinear spin, and any other has no spin, even if it's magnetic. A barrier is the distance from the Fermi level to the film's band edge, extrapolated to its outermost cations along the straight line of the electrostatic potential at its middle's atoms, whose slope is the field. In a polar (001) fluorite that line is fitted with a tail from each face, which falls to 31% a plane, so its field is the one that the middle would have without the faces' distortions. The values with HSE06's edges are r²SCAN+rVV10's, moved by HSE06's shift of the edge in the film's bulk, so for one bulk their changes are r²SCAN+rVV10's own. These ideal interfaces miss our marks against measured ones, which are rough, oxidised and full of defects. Our 52 barriers with HSE06's edges are a mean of 0.6 eV (28%) off, counting three that we couldn't calculate as wholly wrong, and their changes between electrodes 0.47 eV (94%), with 71% of signs right. In GaN the Fermi level always came out too near the valence band, by up to 1.2 eV. In our own tests, HSE06 in the whole stack differed from its edges alone by a mean of 0.15 eV, and by up to 0.7 (25%). An electrode twice as thick moved two stacks' barriers by up to 0.07 eV (3%), and Quantum ESPRESSO matched VASP's PBEsol barriers to a mean of 0.01 eV (under 1%). Faces of nearly the same energy can have very different barriers, and the search can miss a lower one. Between HfO₂, Hf₀.₅Zr₀.₅O₂ and ZrO₂ on one electrode, beyond the usual shift between those films, 30% of the barriers differed by over 0.25 eV (14% of their mean), and the worst by 2.5 eV, which can reverse the change on switching. So such a difference may come from the face that was found, and not from the film or electrode."], "members": [{"member": "Ir(111)", "note": "Its cell has 45 Å², with an electrode strained by up to 2%.", "HSE06's edges on r²SCAN+rVV10's line-up": 2.25}, {"member": "Rh(111)", "note": "Its cell has 45 Å², with an electrode strained by up to 3%. It has doubts on the k-mesh.", "HSE06's edges on r²SCAN+rVV10's line-up": 2.17}, {"member": "Ru(0001)", "note": "Its cell has 45 Å², with an electrode strained by up to 3%.", "HSE06's edges on r²SCAN+rVV10's line-up": 2.02}]}, {"quantity": "the electron barrier at the top electrode, with the polarisation pointing away from it, in eV", "methods_and_checks": ["Each is a shorted, periodic stack at 0 K, relaxed in r²SCAN+rVV10 in VASP from one domain, with interfaces that the learned potential PET-MAD proposed. The other methods are single points on that structure. The electrodes are strained onto the film, by amounts and in cells that can differ between members. An alloy is one ordered arrangement. A stack with an electrode of pure Fe, Co or Ni has collinear spin, and any other has no spin, even if it's magnetic. A barrier is the distance from the Fermi level to the film's band edge, extrapolated to its outermost cations along the straight line of the electrostatic potential at its middle's atoms, whose slope is the field. In a polar (001) fluorite that line is fitted with a tail from each face, which falls to 31% a plane, so its field is the one that the middle would have without the faces' distortions. These ideal interfaces miss our marks against measured ones, which are rough, oxidised and full of defects. Our 52 barriers with HSE06's edges are a mean of 0.6 eV (28%) off, counting three that we couldn't calculate as wholly wrong, and their changes between electrodes 0.47 eV (94%), with 71% of signs right. In GaN the Fermi level always came out too near the valence band, by up to 1.2 eV. In our own tests, HSE06 in the whole stack differed from its edges alone by a mean of 0.15 eV, and by up to 0.7 (25%). An electrode twice as thick moved two stacks' barriers by up to 0.07 eV (3%), and Quantum ESPRESSO matched VASP's PBEsol barriers to a mean of 0.01 eV (under 1%). Faces of nearly the same energy can have very different barriers, and the search can miss a lower one. Between HfO₂, Hf₀.₅Zr₀.₅O₂ and ZrO₂ on one electrode, beyond the usual shift between those films, 30% of the barriers differed by over 0.25 eV (14% of their mean), and the worst by 2.5 eV, which can reverse the change on switching. So such a difference may come from the face that was found, and not from the film or electrode."], "members": [{"member": "Ir(111)", "note": "Its cell has 45 Å², with an electrode strained by up to 2%.", "r²SCAN+rVV10": 1.82, "PBEsol": 1.55, "LDA": 1.49, "RPBE": 1.61, "TASK": 2.2}, {"member": "Rh(111)", "note": "Its cell has 45 Å², with an electrode strained by up to 3%. It has doubts on the k-mesh.", "r²SCAN+rVV10": 1.75, "PBEsol": 1.5, "LDA": 1.45, "RPBE": 1.56, "TASK": 2.11}, {"member": "Ru(0001)", "note": "Its cell has 45 Å², with an electrode strained by up to 3%.", "r²SCAN+rVV10": 1.6, "PBEsol": 1.35, "LDA": 1.29, "RPBE": 1.41, "TASK": 1.94}], "agreement": {"margin": 0.05, "all methods": {"on_each_member's_sign": {"agree": 3, "disagree": 0}, "on_each_pair's_order": {"agree": 2, "disagree": 0, "too_close_to_tell": 1}}, "PBEsol against r²SCAN+rVV10": {"on_each_member's_sign": {"agree": 3, "disagree": 0}, "on_each_pair's_order": {"agree": 2, "disagree": 0, "too_close_to_tell": 1}, "mean_difference": -0.257, "mean_absolute_difference_as_percent_of_the_mean_size": 14.9, "mean_absolute_difference_in_changes_between_members_as_percent_of_their_mean_size": 9.1}, "LDA against r²SCAN+rVV10": {"on_each_member's_sign": {"agree": 3, "disagree": 0}, "on_each_pair's_order": {"agree": 2, "disagree": 0, "too_close_to_tell": 1}, "mean_difference": -0.313, "mean_absolute_difference_as_percent_of_the_mean_size": 18.2, "mean_absolute_difference_in_changes_between_members_as_percent_of_their_mean_size": 13.6}, "RPBE against r²SCAN+rVV10": {"on_each_member's_sign": {"agree": 3, "disagree": 0}, "on_each_pair's_order": {"agree": 2, "disagree": 0, "too_close_to_tell": 1}, "mean_difference": -0.197, "mean_absolute_difference_as_percent_of_the_mean_size": 11.4, "mean_absolute_difference_in_changes_between_members_as_percent_of_their_mean_size": 9.1}, "TASK against r²SCAN+rVV10": {"on_each_member's_sign": {"agree": 3, "disagree": 0}, "on_each_pair's_order": {"agree": 3, "disagree": 0}, "mean_difference": 0.36, "mean_absolute_difference_as_percent_of_the_mean_size": 20.9, "mean_absolute_difference_in_changes_between_members_as_percent_of_their_mean_size": 18.2}}}, {"quantity": "the upward polarisation in the film's middle, as a share of the bulk's at the same strain, after relaxing from the upward state", "methods_and_checks": ["Each is a shorted, periodic stack at 0 K, relaxed in r²SCAN+rVV10 in VASP from one domain, with interfaces that the learned potential PET-MAD proposed. The other methods are single points on that structure. The electrodes are strained onto the film, by amounts and in cells that can differ between members. An alloy is one ordered arrangement. A stack with an electrode of pure Fe, Co or Ni has collinear spin, and any other has no spin, even if it's magnetic. The barriers' changes on switching also miss our mark. Eight are a mean of 0.7 eV (130%) from measured ones, which is worse than guessing no change. SrRuO₃'s screening length on BaTiO₃ is 2.1 and 3.4 times two measured ones. An electrode twice as thick moved two stacks' changes by 0.05 eV (14 and 10%). Faces of nearly the same energy can have very different barriers, and the search can miss a lower one. Between HfO₂, Hf₀.₅Zr₀.₅O₂ and ZrO₂ on one electrode, beyond the usual shift between those films, 30% of the barriers differed by over 0.25 eV (14% of their mean), and the worst by 2.5 eV, which can reverse the change on switching. So such a difference may come from the face that was found, and not from the film or electrode."], "members": [{"member": "Ir(111)", "note": "Its cell has 45 Å², with an electrode strained by up to 2%.", "r²SCAN+rVV10": 1.0}, {"member": "Rh(111)", "note": "Its cell has 45 Å², with an electrode strained by up to 3%. It has doubts on the k-mesh.", "r²SCAN+rVV10": 1.0}, {"member": "Ru(0001)", "note": "Its cell has 45 Å², with an electrode strained by up to 3%.", "r²SCAN+rVV10": 1.04}]}, {"quantity": "the downward polarisation in the film's middle, as a share of the bulk's at the same strain, after relaxing from the downward state", "methods_and_checks": ["Each is a shorted, periodic stack at 0 K, relaxed in r²SCAN+rVV10 in VASP from one domain, with interfaces that the learned potential PET-MAD proposed. The other methods are single points on that structure. The electrodes are strained onto the film, by amounts and in cells that can differ between members. An alloy is one ordered arrangement. A stack with an electrode of pure Fe, Co or Ni has collinear spin, and any other has no spin, even if it's magnetic. The barriers' changes on switching also miss our mark. Eight are a mean of 0.7 eV (130%) from measured ones, which is worse than guessing no change. SrRuO₃'s screening length on BaTiO₃ is 2.1 and 3.4 times two measured ones. An electrode twice as thick moved two stacks' changes by 0.05 eV (14 and 10%). Faces of nearly the same energy can have very different barriers, and the search can miss a lower one. Between HfO₂, Hf₀.₅Zr₀.₅O₂ and ZrO₂ on one electrode, beyond the usual shift between those films, 30% of the barriers differed by over 0.25 eV (14% of their mean), and the worst by 2.5 eV, which can reverse the change on switching. So such a difference may come from the face that was found, and not from the film or electrode."], "members": [{"member": "Ir(111)", "note": "Its cell has 45 Å², with an electrode strained by up to 2%.", "r²SCAN+rVV10": 1.12}, {"member": "Rh(111)", "note": "Its cell has 45 Å², with an electrode strained by up to 3%. It has doubts on the k-mesh.", "r²SCAN+rVV10": 1.11}, {"member": "Ru(0001)", "note": "Its cell has 45 Å², with an electrode strained by up to 3%.", "r²SCAN+rVV10": 1.14}]}, {"quantity": "the top electrode's electron barrier with the polarisation pointing away from it, less that with it pointing towards it, in eV", "methods_and_checks": ["Each is a shorted, periodic stack at 0 K, relaxed in r²SCAN+rVV10 in VASP from one domain, with interfaces that the learned potential PET-MAD proposed. The other methods are single points on that structure. The electrodes are strained onto the film, by amounts and in cells that can differ between members. An alloy is one ordered arrangement. A stack with an electrode of pure Fe, Co or Ni has collinear spin, and any other has no spin, even if it's magnetic. A barrier is the distance from the Fermi level to the film's band edge, extrapolated to its outermost cations along the straight line of the electrostatic potential at its middle's atoms, whose slope is the field. In a polar (001) fluorite that line is fitted with a tail from each face, which falls to 31% a plane, so its field is the one that the middle would have without the faces' distortions. A cubic electrode on a perovskite starts from one registry in both polarities, and otherwise each polarity has its own lowest interfaces. A change in their bonding can outweigh the imperfect screening, and reverse the sign. The barriers' changes on switching also miss our mark. Eight are a mean of 0.7 eV (130%) from measured ones, which is worse than guessing no change. SrRuO₃'s screening length on BaTiO₃ is 2.1 and 3.4 times two measured ones. An electrode twice as thick moved two stacks' changes by 0.05 eV (14 and 10%). Faces of nearly the same energy can have very different barriers, and the search can miss a lower one. Between HfO₂, Hf₀.₅Zr₀.₅O₂ and ZrO₂ on one electrode, beyond the usual shift between those films, 30% of the barriers differed by over 0.25 eV (14% of their mean), and the worst by 2.5 eV, which can reverse the change on switching. So such a difference may come from the face that was found, and not from the film or electrode."], "members": [{"member": "Ir(111)", "note": "Its cell has 45 Å², with an electrode strained by up to 2%.", "TASK": -0.25}, {"member": "Rh(111)", "note": "Its cell has 45 Å², with an electrode strained by up to 3%. It has doubts on the k-mesh."}, {"member": "Ru(0001)", "note": "Its cell has 45 Å², with an electrode strained by up to 3%.", "r²SCAN+rVV10": -0.29, "PBEsol": -0.26, "LDA": -0.26, "TASK": -0.32}]}, {"quantity": "the top electrode's effective screening length, in Å", "methods_and_checks": ["Each is a shorted, periodic stack at 0 K, relaxed in r²SCAN+rVV10 in VASP from one domain, with interfaces that the learned potential PET-MAD proposed. The other methods are single points on that structure. The electrodes are strained onto the film, by amounts and in cells that can differ between members. An alloy is one ordered arrangement. A stack with an electrode of pure Fe, Co or Ni has collinear spin, and any other has no spin, even if it's magnetic. A barrier is the distance from the Fermi level to the film's band edge, extrapolated to its outermost cations along the straight line of the electrostatic potential at its middle's atoms, whose slope is the field. In a polar (001) fluorite that line is fitted with a tail from each face, which falls to 31% a plane, so its field is the one that the middle would have without the faces' distortions. The effective screening length is ε₀ times the barrier's change on switching, over the displacement field's. A cubic electrode on a perovskite starts from one registry in both polarities, and otherwise each polarity has its own lowest interfaces. A change in their bonding can outweigh the imperfect screening, and reverse the sign. The barriers' changes on switching also miss our mark. Eight are a mean of 0.7 eV (130%) from measured ones, which is worse than guessing no change. SrRuO₃'s screening length on BaTiO₃ is 2.1 and 3.4 times two measured ones. An electrode twice as thick moved two stacks' changes by 0.05 eV (14 and 10%). Faces of nearly the same energy can have very different barriers, and the search can miss a lower one. Between HfO₂, Hf₀.₅Zr₀.₅O₂ and ZrO₂ on one electrode, beyond the usual shift between those films, 30% of the barriers differed by over 0.25 eV (14% of their mean), and the worst by 2.5 eV, which can reverse the change on switching. So such a difference may come from the face that was found, and not from the film or electrode."], "members": [{"member": "Ir(111)", "note": "Its cell has 45 Å², with an electrode strained by up to 2%.", "r²SCAN+rVV10": -0.03}, {"member": "Rh(111)", "note": "Its cell has 45 Å², with an electrode strained by up to 3%. It has doubts on the k-mesh."}, {"member": "Ru(0001)", "note": "Its cell has 45 Å², with an electrode strained by up to 3%.", "r²SCAN+rVV10": -0.036}]}, {"quantity": "the built-in voltage, as the top's electron barrier less the bottom's at no displacement field, in V", "methods_and_checks": ["Each is a shorted, periodic stack at 0 K, relaxed in r²SCAN+rVV10 in VASP from one domain, with interfaces that the learned potential PET-MAD proposed. The other methods are single points on that structure. The electrodes are strained onto the film, by amounts and in cells that can differ between members. An alloy is one ordered arrangement. A stack with an electrode of pure Fe, Co or Ni has collinear spin, and any other has no spin, even if it's magnetic. A barrier is the distance from the Fermi level to the film's band edge, extrapolated to its outermost cations along the straight line of the electrostatic potential at its middle's atoms, whose slope is the field. In a polar (001) fluorite that line is fitted with a tail from each face, which falls to 31% a plane, so its field is the one that the middle would have without the faces' distortions. The four built-in voltages that we checked against measurements were a mean of 1.3 V (about 190%) off, and two had the wrong sign. Faces of nearly the same energy can have very different barriers, and the search can miss a lower one. Between HfO₂, Hf₀.₅Zr₀.₅O₂ and ZrO₂ on one electrode, beyond the usual shift between those films, 30% of the barriers differed by over 0.25 eV (14% of their mean), and the worst by 2.5 eV, which can reverse the change on switching. So such a difference may come from the face that was found, and not from the film or electrode."], "members": [{"member": "Ir(111)", "note": "Its cell has 45 Å², with an electrode strained by up to 2%.", "RPBE": -0.19}, {"member": "Rh(111)", "note": "Its cell has 45 Å², with an electrode strained by up to 3%. It has doubts on the k-mesh."}, {"member": "Ru(0001)", "note": "Its cell has 45 Å², with an electrode strained by up to 3%.", "r²SCAN+rVV10": -0.15, "PBEsol": -0.15, "LDA": -0.15, "RPBE": -0.15, "TASK": -0.17}]}, {"quantity": "the energy polarised upwards less downwards, in J/m²", "methods_and_checks": ["Each is a shorted, periodic stack at 0 K, relaxed in r²SCAN+rVV10 in VASP from one domain, with interfaces that the learned potential PET-MAD proposed. The other methods are single points on that structure. The electrodes are strained onto the film, by amounts and in cells that can differ between members. An alloy is one ordered arrangement. A stack with an electrode of pure Fe, Co or Ni has collinear spin, and any other has no spin, even if it's magnetic. These energies have no measured values to be checked against. Faces of nearly the same energy can have very different barriers, and the search can miss a lower one. Between HfO₂, Hf₀.₅Zr₀.₅O₂ and ZrO₂ on one electrode, beyond the usual shift between those films, 30% of the barriers differed by over 0.25 eV (14% of their mean), and the worst by 2.5 eV, which can reverse the change on switching. So such a difference may come from the face that was found, and not from the film or electrode."], "members": [{"member": "Ir(111)", "note": "Its cell has 45 Å², with an electrode strained by up to 2%.", "r²SCAN+rVV10": -0.01, "PBEsol": -0.05, "LDA": -0.07, "RPBE": 0.01}, {"member": "Rh(111)", "note": "Its cell has 45 Å², with an electrode strained by up to 3%. It has doubts on the k-mesh.", "r²SCAN+rVV10": 0.04, "PBEsol": 0.02, "LDA": -0.01, "RPBE": 0.11}, {"member": "Ru(0001)", "note": "Its cell has 45 Å², with an electrode strained by up to 3%.", "r²SCAN+rVV10": -0.08, "PBEsol": -0.12, "LDA": -0.13, "RPBE": -0.06}], "agreement": {"margin": 0.03, "all methods": {"on_each_member's_sign": {"agree": 1, "disagree": 0, "too_close_to_tell": 2}, "on_each_pair's_order": {"agree": 3, "disagree": 0}}, "PBEsol against r²SCAN+rVV10": {"on_each_member's_sign": {"agree": 1, "disagree": 0, "too_close_to_tell": 2}, "on_each_pair's_order": {"agree": 3, "disagree": 0}, "mean_difference": -0.0333, "mean_absolute_difference_as_percent_of_the_mean_size": 76.9, "mean_absolute_difference_in_changes_between_members_as_percent_of_their_mean_size": 16.7}, "LDA against r²SCAN+rVV10": {"on_each_member's_sign": {"agree": 1, "disagree": 0, "too_close_to_tell": 2}, "on_each_pair's_order": {"agree": 3, "disagree": 0}, "mean_difference": -0.0533, "mean_absolute_difference_as_percent_of_the_mean_size": 123.1, "mean_absolute_difference_in_changes_between_members_as_percent_of_their_mean_size": 8.3}, "RPBE against r²SCAN+rVV10": {"on_each_member's_sign": {"agree": 2, "disagree": 0, "too_close_to_tell": 1}, "on_each_pair's_order": {"agree": 3, "disagree": 0}, "mean_difference": 0.0367, "mean_absolute_difference_as_percent_of_the_mean_size": 84.6, "mean_absolute_difference_in_changes_between_members_as_percent_of_their_mean_size": 41.7}}}, {"quantity": "the energy of the change, with the film polarised upwards, in eV for each atom or OH added, removed or replaced, against the gases' molecules", "methods_and_checks": ["Each is a shorted, periodic stack at 0 K, relaxed in r²SCAN+rVV10 in VASP from one domain, with interfaces that the learned potential PET-MAD proposed. The other methods are single points on that structure. The electrodes are strained onto the film, by amounts and in cells that can differ between members. An alloy is one ordered arrangement. A stack with an electrode of pure Fe, Co or Ni has collinear spin, and any other has no spin, even if it's magnetic. These energies have no measured values to be checked against. Faces of nearly the same energy can have very different barriers, and the search can miss a lower one. Between HfO₂, Hf₀.₅Zr₀.₅O₂ and ZrO₂ on one electrode, beyond the usual shift between those films, 30% of the barriers differed by over 0.25 eV (14% of their mean), and the worst by 2.5 eV, which can reverse the change on switching. So such a difference may come from the face that was found, and not from the film or electrode."], "members": [{"member": "Ir(111)", "note": "Its cell has 45 Å², with an electrode strained by up to 2%.", "r²SCAN+rVV10": -0.63, "PBEsol": -0.47, "LDA": -0.47, "RPBE": -0.45}, {"member": "Rh(111)", "note": "Its cell has 45 Å², with an electrode strained by up to 3%. It has doubts on the k-mesh.", "r²SCAN+rVV10": -0.39, "PBEsol": -0.26, "LDA": -0.26}, {"member": "Ru(0001)", "note": "Its cell has 45 Å², with an electrode strained by up to 3%.", "PBEsol": -0.11, "LDA": -0.1, "RPBE": -0.09}]}, {"quantity": "the energy of the change, with the film polarised downwards, in eV for each atom or OH added, removed or replaced, against the gases' molecules", "methods_and_checks": ["Each is a shorted, periodic stack at 0 K, relaxed in r²SCAN+rVV10 in VASP from one domain, with interfaces that the learned potential PET-MAD proposed. The other methods are single points on that structure. The electrodes are strained onto the film, by amounts and in cells that can differ between members. An alloy is one ordered arrangement. A stack with an electrode of pure Fe, Co or Ni has collinear spin, and any other has no spin, even if it's magnetic. These energies have no measured values to be checked against. Faces of nearly the same energy can have very different barriers, and the search can miss a lower one. Between HfO₂, Hf₀.₅Zr₀.₅O₂ and ZrO₂ on one electrode, beyond the usual shift between those films, 30% of the barriers differed by over 0.25 eV (14% of their mean), and the worst by 2.5 eV, which can reverse the change on switching. So such a difference may come from the face that was found, and not from the film or electrode."], "members": [{"member": "Ir(111)", "note": "Its cell has 45 Å², with an electrode strained by up to 2%.", "r²SCAN+rVV10": -0.62, "PBEsol": -0.4, "LDA": -0.38, "RPBE": -0.47}, {"member": "Rh(111)", "note": "Its cell has 45 Å², with an electrode strained by up to 3%. It has doubts on the k-mesh.", "r²SCAN+rVV10": -0.45, "PBEsol": -0.28, "LDA": -0.25, "RPBE": -0.36}, {"member": "Ru(0001)", "note": "Its cell has 45 Å², with an electrode strained by up to 3%.", "r²SCAN+rVV10": -0.12, "PBEsol": 0.06, "LDA": 0.09, "RPBE": 0.0}], "agreement": {"margin": 0.05, "all methods": {"on_each_member's_sign": {"agree": 2, "disagree": 1}, "on_each_pair's_order": {"agree": 3, "disagree": 0}}, "PBEsol against r²SCAN+rVV10": {"on_each_member's_sign": {"agree": 2, "disagree": 1}, "on_each_pair's_order": {"agree": 3, "disagree": 0}, "mean_difference": 0.19, "mean_absolute_difference_as_percent_of_the_mean_size": 47.9, "mean_absolute_difference_in_changes_between_members_as_percent_of_their_mean_size": 10.0}, "LDA against r²SCAN+rVV10": {"on_each_member's_sign": {"agree": 2, "disagree": 1}, "on_each_pair's_order": {"agree": 3, "disagree": 0}, "mean_difference": 0.217, "mean_absolute_difference_as_percent_of_the_mean_size": 54.6, "mean_absolute_difference_in_changes_between_members_as_percent_of_their_mean_size": 8.0}, "RPBE against r²SCAN+rVV10": {"on_each_member's_sign": {"agree": 2, "disagree": 0, "too_close_to_tell": 1}, "on_each_pair's_order": {"agree": 3, "disagree": 0}, "mean_difference": 0.12, "mean_absolute_difference_as_percent_of_the_mean_size": 30.3, "mean_absolute_difference_in_changes_between_members_as_percent_of_their_mean_size": 12.0}}}]}